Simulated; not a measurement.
{"formula": "Y(SeO3)2", "space_group": "P2_1/c", "property": "refractive index and optical absorption", "method": {"name": "r²SCAN by independent particles, moved to HSE06's gap, without excitons, local fields, phonons or spin–orbit coupling", "program": "dft", "known_error": "We have no test on magnets, and in our tests on 54 other crystals with direct gaps over 1.2 eV, it missed the refractive index measured below the gap by 3% on average."}, "notes": ["The onsets share the error of HSE06's gap. We have no test on such magnets, and in our tests on 44 magnetic insulators of 3d metals HSE06 missed the measured gap by 0.7 eV on average.", "Coordinates of k are in the reciprocal axes of the conventional cell.", "The remaining notes are on the crystal's structure and ground state.", "r²SCAN can choose the wrong magnetic order, or give one to a crystal that really has none."], "caution": "Some of these results are doubtful; see the notes after them.", "structure": {"cell": {"a": 6.953, "b": 10.788, "c": 8.789, "beta": 127.39}, "sites": [["Y", "4e", 0.2455, 0.0894, 0.4918], ["Se", "4e", 0.1807, 0.7101, 0.9183], ["Se", "4e", 0.2781, 0.0896, 0.0873], ["O", "4e", 0.0004, 0.0969, 0.5902], ["O", "4e", 0.0266, 0.7579, 0.1821], ["O", "4e", 0.1217, 0.0835, 0.1748], ["O", "4e", 0.3939, 0.6047, 0.9649], ["O", "4e", 0.4262, 0.2243, 0.1581], ["O", "4e", 0.4921, 0.519, 0.6904]], "relaxed_in": "r²SCAN", "starting_structure": "a guess, made by putting other elements into another crystal's structure, and relaxing or resizing it with learned potentials"}, "values": {"refractive_index_at_long_wavelengths": 2.25, "electronic_permittivity": 5.1, "refractive_index_at_589_nm": 1.33, "refractive_index_at_589_nm_by_polarisation": {"perpendicular to the ab plane": 0.37, "along a": 1.75, "along b": 1.86}, "birefringence_at_long_wavelengths": 0.484, "birefringence_at_589_nm": 1.493, "abbe_number": null, "onset_of_direct_absorption_at_1_per_μm_eV": 1.48, "onset_above_band_gap_eV": 0.07, "onset_of_direct_absorption_at_10_per_μm_eV": 1.55, "direct_absorption_at_589_nm_per_μm": 16, "efficiency_of_an_ideal_solar_cell_0.5_μm_thick_by_direct_absorption_percent": 30.3}, "ground_state": {"method": "r²SCAN", "program": "dft", "energy_above_hull_meV_per_atom": 86, "magnetic_order": "antiferromagnetic"}, "notes_on_the_results": {"notes": ["Every transition is moved up by 0.83 eV, which makes the least direct gap 1.48 eV, as in HSE06. The band gap in HSE06 is 1.40 eV, and without phonons nothing is absorbed between the two.", "The transition across r²SCAN's least direct gap, at a point near k = (0.38, 0, −0.25), is weak: its Kane energy 2|p|²/m is 0.04 eV, as a mean over polarisations. No transition at that point up to 3.0 eV higher has a mean Kane energy of 1 eV. But absorption is strong just above that gap, so the transition across the least direct gap doesn't describe the edge.", "Some polarisation reaches 1 per μm at 1.48 eV, and at 1.56 eV all of them do, a spread of 0.09 eV. The first polarisation lies nearly perpendicular to the ab plane and the last at 6° from a, 89° apart.", "Up to 8 eV, the mean ε₂, smoothed by 0.1 eV, has peaks of 8.5 at 1.7 eV and 1.6 at 2.6 eV.", "Light of 589 nm lies above the direct gap, so the index there is the real part of a complex one, which we haven't tested and which can change fast with the wavelength. The mean index rises by 0.2027 from 656 to 486 nm, for an Abbe number of 1.6, which doesn't count, since the crystal absorbs at or near those wavelengths.", "The mean indices, the absorption, its onsets and the efficiency are from n and k averaged over the three principal polarisations, whose permittivities are the eigenvalues of the complex tensor. The electronic permittivity is the mean of those eigenvalues in the static limit, and so needn't be the mean index squared. At 589 nm the three polarisations have indices of 0.37, 1.74 and 1.86, and coefficients 4πk/λ of 40, 4.2 and 5.4 per μm. The onsets that are given for single polarisations are for linear ones, which needn't be these. Where the polarisations differ much, a real film or powder can be far from their mean, depending on its grains' size and orientation. For the first polarisation, ε₁ is negative, and a flat face would reflect 72% of the light, so the coefficient says how fast light dies away inside the crystal, and not how much of a beam is absorbed. Strong transitions at lower photon energies push at least one polarisation's ε₁ near or below zero there. Local fields and those transitions' lifetimes would move and weaken that resonance, so the values at this wavelength are only rough.", "Sunlight (AM1.5G) offers 32.7 mA/cm² above the band gap of 1.40 eV, of which a film 500 nm thick on a mirror, with no reflection at its front, absorbs 29.8 by direct transitions. With only the radiative loss of a perfect absorber with that gap, a film's efficiency would be 30.3%. That is as uncertain as the absorption near the edge.", "The shift exceeds the gap that it corrects, so the strength of the absorption near the edge is uncertain. Where that absorption is strong, the index is uncertain too, even at long wavelengths. In a magnet one shift for all transitions is crude, and those within an ion's own shell, which colour many such crystals, are missing. Local fields, which are strong in a molecule or a molecular ion, would lower the index most along its bonds, and can halve the birefringence.", "The remaining notes are on the crystal's structure and ground state.", "Where a spin is spread over several atoms, as here, the gap in r²SCAN was typically about half of HSE06's in our tests."]}, "run_times": {"this_property": ["HSE06 single point with band energies (36 atoms, 12 k-points, bands at 8 k-points, spin-polarised): 3.0 min on 16 vCPUs (AMD EPYC).", "r²SCAN single point with independent-particle optics (36 atoms, 90 k-points, 289 bands, k·p interpolation between the k-points, spin-polarised): 3.7 min on 16 vCPUs (AMD EPYC).", "r²SCAN single point with independent-particle optics (36 atoms, 90 k-points, 1 k-point for the optics, 67 empty bands, spin-polarised): 2.5 min on 16 vCPUs (AMD EPYC).", "Together these used 2.4 vCPU-hours."]}}